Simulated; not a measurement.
{"formula": "BaMgO2", "space_group": "P4/nmm", "property": "point defect", "of": {"defect": "Mn on Mg's site"}, "method": {"name": "HSE06 supercell at one k-point, with the atoms held where r²SCAN left them after a search in PBEsol, and corrected for its size", "program": "VASP 6.6.1, with our DFT code for the band gap and the permittivities, and pydefect 0.10.1 for the correction", "known_error": "Twelve levels of V to Ni in five semiconductors, none an oxide or halide, lay 0.2 eV too near the valence band on average and up to 0.75."}, "notes": ["Charges from +3 to −1 were calculated, in a supercell of 64 atoms whose images lie 11.1 Å apart. There, at one mean-value k-point, away from Γ, VASP relaxed 29 defect structures with PBEsol, and then, with r²SCAN, the best at each charge that the defect held. A relaxation stops, often at its first step in the second functional, once it is predicted to gain under 4 meV more in the first or 8 meV in the second, and that gain is counted. One that runs out of steps may have up to 50 meV left. The size correction (after Kumagai and Oba) uses a static permittivity of 19.3 to 19.4 by axis.", "VASP then ran HSE06 on five of the defect's structures and on the perfect cell, with the atoms held. Those are the states that were stable in r²SCAN or might become so, with any other spin that lay lowest in PBEsol but that neither of the two could hold, and the hybrid hasn't tested any other charge. The valence-band top is the perfect cell's highest level, moved by r²SCAN's step from its k-point to the true top, and the gap of 4.2 eV is HSE06's by our DFT code.", "Where Mn has a partly filled d or f shell, its levels are less sure, since its structures and spins come from semilocal functionals, and a hybrid too can misplace such a shell.", "Only the nearest neighbours are listed, so longer bonds may be left out.", "The remaining notes are on the crystal's structure and ground state.", "The gap in r²SCAN is typically 20 to 30% too narrow, by our tests."], "caution": "Some of these results are doubtful; see the notes after them.", "structure": {"origin_choice": 2, "cell": {"a": 3.935, "c": 7.799}, "sites": [["Ba", "2c", 0.25, 0.25, 0.3227], ["Mg", "2c", 0.25, 0.25, 0.921], ["O", "2a", 0.75, 0.25, 0], ["O", "2c", 0.25, 0.25, 0.6609]], "relaxed_in": "r²SCAN", "starting_structure": "a calculated one from the Alexandria database"}, "values": {"host_band_gap_eV": 4.19, "stable_charges": [2, 1, 0], "transition_levels": [{"charges": "+2/+1", "above_valence_band_eV": 1.06, "below_conduction_band_eV": 3.13}, {"charges": "+1/0", "above_valence_band_eV": 2.64, "below_conduction_band_eV": 1.55}]}, "ground_state": {"method": "r²SCAN", "program": "our DFT code", "energy_above_hull_meV_per_atom": 35, "magnetic_order": "none"}, "notes_on_the_results": {"notes": ["As the Fermi level rises through the gap, the defect's charge goes from +2 to +1, then 0. (+2/+1) lies 1.06 eV above the valence-band top and 3.13 eV below the conduction-band bottom. (+1/0) lies 2.64 eV above the valence-band top and 1.55 eV below the conduction-band bottom. No negative state was found to be stable in the gap.", "Counting from the valence-band top, the study from r²SCAN's energies, in the same gap, has (+3/+2) at 0.28 eV; (+2/+1) at 1.59 eV; (+1/0) at 3.00 eV.", "At a charge of +2, with three unpaired electrons and 98% of the atoms' spin on one Mn, it has 5 O at 1.79 to 1.90 Å, where Mg had 5 O at 2.03 to 2.06 Å. At a charge of +1, with four unpaired electrons and 95% of the atoms' spin on one Mn, it has 5 O at 1.95 to 2.10 Å, where Mg had 5 O at 2.03 to 2.06 Å. At a charge of 0, with five unpaired electrons and 95% of the atoms' spin on one Mn, it has 5 O at 2.06 to 2.14 Å, where Mg had 5 O at 2.03 to 2.06 Å.", "In HSE06 some of the charge is in a band at a charge of −1, so that state is left out.", "HSE06 often makes so wide a gap too narrow, by a few tenths of an eV or, in the widest, by over 2 eV, so levels may lie further from one edge or both than is given, and one just inside the true gap may be missed."]}, "run_times": {"this_property": ["Our DFT code, r²SCAN single point (8 atoms, 64 k-points): 3 s on 4 vCPUs (AMD EPYC).", "Our DFT code, HSE06 single point with band energies (8 atoms, 75 k-points, bands at 3 k-points): 34 s on 16 vCPUs (Intel Xeon).", "Our DFT code, r²SCAN single point with band energies (8 atoms, 144 k-points, bands at 4 k-points): 4 s on 4 vCPUs (AMD EPYC).", "Our DFT code, r²SCAN DFPT Γ-point phonons, permittivity and Born charges with their ground state (8 atoms, 64 k-points, further k-points of its own for the field's response): 36 s on 4 vCPUs (AMD EPYC).", "pydefect, finite-size charge corrections, 33 runs: 1 to 4 s each on 4 vCPUs, summing to 69 s.", "Its runs, timed or not, include those on the perfect crystal, and the semilocal search for the defect's structures."]}}